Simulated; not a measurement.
{"formula": "Cs2Pd(N3)4", "space_group": "P2_1/c", "property": "point defect", "of": {"defect": "interstitial H"}, "method": {"name": "r²SCAN supercell at one k-point, searched from several starting structures in PBEsol, corrected for its size, and set against HSE06's band edges", "program": "VASP 6.6.1, with our DFT code for the band edges and the permittivity, and pydefect 0.10.1 for the correction"}, "notes": ["Charges from +1 to −1 were calculated, in a supercell of 60 atoms whose images lie 10.2 Å apart. There, at one mean-value k-point, away from Γ, VASP relaxed 13 defect structures with PBEsol, and then, with r²SCAN, the best at each charge that the defect held. A relaxation stops, often at its first step in the second functional, once it is predicted to gain under 4 meV more in the first or 8 meV in the second, and that gain is counted. One that runs out of steps may have up to 50 meV left. The size correction (after Kumagai and Oba) uses a static permittivity of 4.9 to 9.6 by axis.", "Only its likeliest places were calculated, so a lower one may have been missed. Only the nearest neighbours are listed, so longer bonds may be left out.", "The remaining notes are on the crystal's structure and ground state.", "r²SCAN makes azides too stable beside N₂. So an azide can seem stable though the real one would release energy by giving off N₂.", "The gap in r²SCAN is typically 20 to 30% too narrow, by our tests."], "caution": "Some of these results are doubtful; see the notes after them.", "structure": {"cell": {"a": 7.158, "b": 7.331, "c": 11, "beta": 104.83}, "sites": [["Cs", "4e", 0.2901, 0.161, 0.3184], ["Pd", "2a", 0, 0, 0], ["N", "4e", 0.1336, 0.5731, 0.3649], ["N", "4e", 0.1585, 0.6794, 0.6265], ["N", "4e", 0.1928, 0.6685, 0.0993], ["N", "4e", 0.2343, 0.5198, 0.0825], ["N", "4e", 0.2935, 0.6348, 0.3887], ["N", "4e", 0.4471, 0.6945, 0.4025]], "relaxed_in": "r²SCAN", "starting_structure": "a calculated one from the Open Quantum Materials Database"}, "values": {"stable_charges": null, "transition_levels": null, "formation_energy_with_fermi_level_at_valence_band_top_eV": null, "formation_energy_with_fermi_level_in_mid_gap_eV": null}, "ground_state": {"method": "r²SCAN", "program": "our DFT code", "energy_above_hull_meV_per_atom": 285, "magnetic_order": "none"}, "notes_on_the_results": {"notes": ["The band edges are HSE06's, by our DFT code, 3.0 eV apart. Aligned by the mean electrostatic potential, HSE06's valence-band top lies 0.60 eV below r²SCAN's, and its conduction-band bottom 0.50 eV above r²SCAN's, whose gap is 1.91 eV with the supercell's settings. Unless it is said below, a deep level stays put while those edges move, so its depth changes by that edge's shift.", "The defect's levels aren't settled, since at a charge of +1 and −1 a run didn't finish or didn't settle.", "The study goes on without counting those runs of the defect, so none of the numbers below is settled. As the Fermi level rises through the gap, the defect's charge goes from +1 to 0, then −1. (+1/0) lies 1.59 eV above the valence-band top and 1.41 eV below the conduction-band bottom. (0/−1) lies 2.15 eV above the valence-band top and 0.85 eV below the conduction-band bottom.", "At a charge of +1, it has 1 N at 1.12 Å. At a charge of 0, with one unpaired electron and 57% of the atoms' spin on one N, it has 1 N at 1.03 Å. At a charge of −1, it has 1 N at 1.04 Å, and one N atom has moved 0.9 Å towards it.", "Formation energy, not settled: 1.20 eV with the Fermi level in mid-gap (−0.30 eV at the valence-band top and 0.44 eV at the conduction-band bottom), under the conditions of growth that favour the defect most, with a chemical potential, counted from the element at 0 K, of −0.71 eV for H, in equilibrium with H₂ gas at 1000 K and 1 bar. Where the energy is below zero, the defect would form until it had moved the Fermi level. From H₂ gas at 1000 K and 1 bar, whatever else that would form, H⁺ costs −0.30 eV with the Fermi level at the valence-band top.", "At a charge of 0 the defect can capture a hole from the valence-band top, which frees 1.59 eV. Its luminescence isn't settled, since its levels aren't, so these numbers are only for information. The atoms then move, by 6.7 amu^½ Å in mass-weighted distance, and give 1.25 eV to phonons, so the emission peaks at 0.34 eV. Of that relaxation, 0.25 eV is the correction for the cell's size, mostly for the ions' polarisation beyond it. The motion and its forces are only those within the cell. By the forces that set off that motion, the phonons' mean energy is 70 meV, and so the Huang–Rhys factor is 18. That makes the band 0.70 eV wide at half its height in the cold, and 0.74 eV at 300 K. The two states' parabolas cross 0.02 eV up, which is the classical barrier to capture without light. Any error in HSE06's gap passes into these energies.", "At a charge of +1 and −1 at least one starting structure didn't settle, or rearranged the whole cell, and is left out."], "on_the_method": {"known_error": "This sort of defect wasn't checked systematically, but donors' levels deeper than 0.1 eV were 0.4 eV from measured ones on average, and anion vacancies' 0.6 eV; formation energies were 0.5 eV off for Schottky and Frenkel pairs, nearly all in halides, and a like calculation of neutral oxygen vacancies was 0.8 eV off."}}, "run_times": {"this_property": ["Our DFT code, r²SCAN single point (30 atoms, 24 k-points): 10 s on 4 vCPUs (AMD EPYC).", "Our DFT code, HSE06 single point with band energies (30 atoms, 24 k-points, bands at 2 k-points): 3.3 min on 32 vCPUs (Intel Xeon).", "Our DFT code, r²SCAN single point with band energies (30 atoms, 36 k-points, bands at 4 k-points): 7 s on 16 vCPUs (Intel Xeon).", "Our DFT code, r²SCAN DFPT Γ-point phonons, permittivity and Born charges with their ground state (30 atoms, 24 k-points, further k-points of its own for the field's response): 2.8 min on 16 vCPUs (Intel Xeon).", "pydefect, finite-size charge corrections, 15 runs: 2 to 4 s each on 4 vCPUs, summing to 40 s.", "Its runs, timed or not, include those on the perfect crystal, and any on an element, but not those behind its hull of competing phases."]}}